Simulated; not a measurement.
{"formula": "La2YCoSn", "space_group": "P4/mmm", "property": "plasma frequency and Fermi velocity", "method": {"name": "r²SCAN", "program": "The DFT code and BoltzTraP2 26.3.1", "known_error": "In our tests on 28 metals, its plasma frequencies missed the measured ones by 13% in the median and were mostly too high, most of all in the magnets Fe and FeSn, at 1.7 and 2.6 times the measured."}, "notes": ["BoltzTraP2 interpolated the bands from 896 irreducible k-points. The sums over the Fermi surface are at 300 K, without spin–orbit coupling. The plasma frequency is Drude's, unscreened. All electrons are taken to have one mean free path λ, which isn't calculated. Correlations that make electrons heavier are left out.", "The remaining notes are on the crystal's structure and ground state.", "r²SCAN puts the magnetic metals Cr, Fe and Co too low in energy beside many of their compounds, so one that has been made can seem unstable, most of all where that element is among its competing phases."], "structure": {"cell": {"a": 5.077, "c": 5.486}, "sites": [["La", "2e", 0, 0.5, 0.5], ["Y", "1a", 0, 0, 0], ["Co", "1b", 0, 0, 0.5], ["Sn", "1c", 0.5, 0.5, 0]], "relaxed_in": "r²SCAN", "starting_structure": "a calculated one from the Alexandria database"}, "values": {"plasma_frequency_eV": 3.83, "rms_fermi_velocity_1e5_m_per_s": 5.75, "resistivity_times_mean_free_path_1e-16_ohm_m2": 19.7, "lowest_plasma_frequency_eV": 3.48, "highest_plasma_frequency_eV": 3.99, "resistivity_times_mean_free_path_along_best_axis_1e-16_ohm_m2": 18.7, "resistivity_times_mean_free_path_along_worst_axis_1e-16_ohm_m2": 22.3}, "ground_state": {"method": "r²SCAN", "program": "dft", "energy_above_hull_meV_per_atom": 58, "magnetic_order": "none"}, "notes_on_the_results": {"notes": ["The plasma frequency is 3.99 eV in the ab plane and 3.48 along c, with a root mean square of 3.83. On their own k-mesh, these sums have 0.48 states per eV and atom at the Fermi level.", "The resistivity times λ is 18.7 × 10⁻¹⁶ Ω m² in the ab plane and 22.3 along c, with a harmonic mean of 19.7."]}, "run_times": {"this_property": ["r²SCAN single point with band energies, 2 runs (5 atoms, 320 k-points): 12 s (bands at 63 k-points) and 13 s (bands at 147 k-points) on 4 vCPUs (AMD EPYC).", "r²SCAN single point with band energies, 5 runs (5 atoms, 320 k-points): from 8 s (bands at 360 k-points) to 11 s (bands at 320 k-points) on 16 vCPUs (AMD EPYC), summing to 45 s.", "BoltzTraP2, band interpolation and Boltzmann transport, 4 runs (5 atoms, 5 bands): from 3 s (147 irreducible k-points) to 8 s (896 irreducible k-points) on 4 vCPUs (AMD EPYC), summing to 21 s.", "Together these used 15 vCPU-minutes."]}}